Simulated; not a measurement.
{"formula": "Mg2WCo5B2", "space_group": "P4/mbm", "property": "orbital make-up of the electronic states", "method": {"name": "r²SCAN, with Löwdin's projections of the states", "program": "our DFT code", "known_error": "In our tests on 61 crystals, our DFT code and VASP agreed within 0.05 eV on a centre and 1 point on a share nine times in ten, but another choice of orbitals often changes a share by 10 to 60% of itself, and typically moves a centre by 0.1 eV, or by 0.3 for an early metal's d and 0.7 for a metal's p."}, "notes": ["Our DFT code projects the states on free atoms' orbitals, made orthogonal by Löwdin's method, and our own script averages over energy, so counts and shares are approximate.", "A shell's centre is the mean energy of the middle 80% of its filled states, over all its element's atoms, and its marks are the means around their 10% and 90% points. Its count includes its share of the bonds, so a formally empty shell has one too.", "Energies are from the Fermi level, and states are counted down to −12 eV, or −17 for W 5d and B 2p. A shell may have gaps between its marks, so its centre is a mean and needn't be a level. Weight in a distant band can pull a mark far out, and the centre too.", "Densities of states are of both spins, and are converged to about 5%, except beside narrow peaks and in dips. Those at the Fermi level are averaged over about 0.1 eV, so beside a steep edge they take in its tail.", "The rest of the states lies in shells that aren't named, such as most elements' outer s, or in no orbital, as between the atoms. Most metals' empty p shells aren't projected on, so their neighbours' counts and shares take in part of that weight.", "These states are calculated without spin–orbit coupling, which would split W 5d.", "The remaining notes are on the crystal's structure and ground state.", "r²SCAN puts the magnetic metals Cr, Fe and Co too low in energy beside many of their compounds, so one that has been made can seem unstable, most of all where that element is among its competing phases.", "r²SCAN can give a metal moments that are too large, or that the real one lacks, and can choose the wrong order."], "caution": "The crystal's structure or ground state is in some doubt; see the notes after the results.", "structure": {"cell": {"a": 8.967, "c": 2.747}, "sites": [["Mg", "4g", 0.1786, 0.6786, 0], ["W", "2a", 0, 0, 0], ["Co", "2c", 0, 0.5, 0.5], ["Co", "8j", 0.0673, 0.2248, 0.5], ["B", "4g", 0.3824, 0.8824, 0]], "relaxed_in": "r²SCAN", "starting_structure": "a calculated one from the Alexandria database"}, "values": {"filled_shells": {"W 5d": {"electrons_per_atom": 5.0, "centre_eV": -3.15, "lower_mark_eV": -5.0, "upper_mark_eV": -0.9}, "Co 3d": {"electrons_per_atom": 7.9, "centre_eV": -2.04, "lower_mark_eV": -4.3, "upper_mark_eV": -0.7}, "B 2p": {"electrons_per_atom": 2.9, "centre_eV": -4.3, "lower_mark_eV": -6.8, "upper_mark_eV": -1.4}}, "states_at_the_fermi_level_per_eV_per_atom": 0.45, "mean_states_per_eV_per_atom_in_ranges_from_the_fermi_level": {"−1.5 to 0 eV": 1.26, "−0.3 to 0 eV": 0.52, "0 to 0.3 eV": 0.3, "0 to 1.5 eV": 0.5}, "shares_at_the_fermi_level_percent": {"Co 3d": 60, "W 5d": 20, "B 2p": 9, "the rest": 11}, "states_at_the_fermi_level_per_eV_per_atom_of_its_element": {"W 5d": 0.89, "Co 3d": 0.54, "B 2p": 0.21}}, "ground_state": {"method": "r²SCAN", "program": "our DFT code", "energy_above_hull_meV_per_atom": 110, "magnetic_order": "antiferromagnetic"}, "notes_on_the_results": {"notes": ["Within 1.5 eV of the Fermi level the density of states, per eV and atom and averaged over about 0.1 eV, is highest (1.89) at −1.30 eV. It stays above half of that from −2.03 to −0.53 eV, which reaches beyond those 1.5 eV. Within 1.5 eV of the Fermi level it is lowest (0.25) at +0.20 eV.", "The remaining notes are on the crystal's structure and ground state.", "Against the structure on which the magnetic orders were first compared, the lowest one's relaxation strains the crystal by up to 2.5%."]}, "run_times": {"this_property": ["Our DFT code, r²SCAN single point with density of states (40 atoms, 112 k-points, 768-point k-mesh for the density of states, spin-polarised): 6.8 min on 16 vCPUs (Intel Xeon)."]}}